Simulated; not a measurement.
{"formula": "Mg5In4Ga", "space_group": "P4/mmm", "property": "orbital make-up of the electronic states", "method": {"name": "r²SCAN, with Löwdin's projections of the states", "program": "our DFT code", "known_error": "In our tests on 61 crystals, our DFT code and VASP agreed within 0.05 eV on a centre and 1 point on a share nine times in ten, but another choice of orbitals often changes a share by 10 to 60% of itself, and typically moves a centre by 0.1 eV, or by 0.3 for an early metal's d and 0.7 for a metal's p."}, "notes": ["Our DFT code projects the states on free atoms' orbitals, made orthogonal by Löwdin's method, and our own script averages over energy, so counts and shares are approximate.", "A shell's centre is the mean energy of the middle 80% of its filled states, over all its element's atoms, and its marks are the means around their 10% and 90% points. Its count includes its share of the bonds, so a formally empty shell has one too.", "Energies are from the Fermi level, and states are counted down to −17 eV. A shell may have gaps between its marks, so its centre is a mean and needn't be a level. Weight in a distant band can pull a mark far out, and the centre too.", "Densities of states are of both spins, and are converged to about 5%, except beside narrow peaks and in dips. Those at the Fermi level are averaged over about 0.1 eV, so beside a steep edge they take in its tail.", "The rest of the states lies in shells that aren't named, such as most elements' outer s, or in no orbital, as between the atoms. Most metals' empty p shells aren't projected on, so their neighbours' counts and shares take in part of that weight.", "These states are calculated without spin–orbit coupling, which would split In 5p."], "caution": "The crystal's structure or ground state is in some doubt; see the notes after the results.", "structure": {"cell": {"a": 3.199, "c": 21.371}, "sites": [["Mg", "1a", 0, 0, 0], ["Mg", "2g", 0, 0, 0.2055], ["Mg", "2g", 0, 0, 0.4134], ["In", "2h", 0.5, 0.5, 0.1028], ["In", "2h", 0.5, 0.5, 0.3086], ["Ga", "1d", 0.5, 0.5, 0.5]], "relaxed_in": "r²SCAN", "starting_structure": "a calculated one from the Alexandria database"}, "values": {"filled_shells": {"In 5s": {"electrons_per_atom": 1.4, "centre_eV": -5.46, "lower_mark_eV": -8.5, "upper_mark_eV": -1.4}, "In 5p": {"electrons_per_atom": 2.8, "centre_eV": -3.05, "lower_mark_eV": -6.9, "upper_mark_eV": -0.6}, "Ga 4s": {"electrons_per_atom": 1.6, "centre_eV": -5.92, "lower_mark_eV": -8.8, "upper_mark_eV": -1.6}, "Ga 4p": {"electrons_per_atom": 2.8, "centre_eV": -2.9, "lower_mark_eV": -6.8, "upper_mark_eV": -0.6}}, "states_at_the_fermi_level_per_eV_per_atom": 0.36, "mean_states_per_eV_per_atom_in_ranges_from_the_fermi_level": {"−1.5 to 0 eV": 0.36, "−0.3 to 0 eV": 0.33, "0 to 0.3 eV": 0.35, "0 to 1.5 eV": 0.37}, "shares_at_the_fermi_level_percent": {"In 5p": 46, "Ga 4p": 13, "In 5s": 11, "Ga 4s": 3, "the rest": 27}, "states_at_the_fermi_level_per_eV_per_atom_of_its_element": {"In 5s": 0.098, "In 5p": 0.42, "Ga 4s": 0.11, "Ga 4p": 0.49}}, "ground_state": {"method": "r²SCAN", "program": "our DFT code", "energy_above_hull_meV_per_atom": 10, "magnetic_order": "none"}, "notes_on_the_results": {"notes": ["Within 1.5 eV of the Fermi level the density of states, per eV and atom and averaged over about 0.1 eV, is highest (0.43) at +1.45 eV. Within 1.5 eV of the Fermi level it is lowest (0.33) at −0.05 eV.", "The remaining notes are on the crystal's structure and ground state.", "The crystal's relaxation moved far from the starting structure."]}, "run_times": {"this_property": ["Our DFT code, r²SCAN single point with density of states (10 atoms, 363 k-points, 1,323-point k-mesh for the density of states): 13 s on 16 vCPUs (AMD EPYC)."]}}